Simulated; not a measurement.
{"series": "N going under θ-CuAl₂(001)", "what_changes": "the coverage", "about": "These values are gathered from the members' own records, and the series may have further members that aren't given here. A pair of members is compared in the methods that have both. The methods disagree on it if two put it in opposite orders, each by more than any stated margin, and it's otherwise too close to tell if one is within that margin. Signs are counted likewise. A percentage is null where the mean size is within the margin. Agreement between methods doesn't show that they're right.", "quantities": [{"quantity": "the shallow state's energy over that on the face, in eV", "methods_and_checks": ["Plane-wave PAW DFT in VASP 6.6.1, with its usual datasets at 450 eV. rev-vdW-DF2 made the structures, from the proposals of the learned potential PET-MAD. RPBE, BEEF-vdW and r²SCAN+rVV10 are single points on those, with all lengths scaled to each one's own lattice. The face is an ideal one, in a small cell with no other defect, and energies are electronic unless they say otherwise. The shallow zone is the first 2 to 3 Å under the face, and the deep one the next as many. The values are for one atom going under, while any others stay on the face. Our check against measurements, mostly quoted ones, had only lone atoms in pure metals, with no halogen and only two on a lattice site. It added the interstitials' zero-point energies. For the deepest H's energy against the enthalpy of solution in the bulk, in 14 cases (H), rev-vdW-DF2 was off by a mean 0.11 eV (24% of their mean size), and by 21% in the changes between them, which met our mark. The first figure is 42% in RPBE, 52% in BEEF-vdW and 23% in r²SCAN+rVV10. For the face's state against the deepest, beside the enthalpy of segregation, in 15 cases (C, S, Si and H), rev-vdW-DF2 was off by a mean 0.29 eV (23% of their mean size), and by 56% in the changes between them, which missed our mark. The first figure is 25% in RPBE, 25% in BEEF-vdW and 30% in r²SCAN+rVV10. Those on a lattice site were off by 0.70 eV (50%) and 0.75 eV (79%), against measurements that we had marked beforehand as weak. For the barriers against measured ones, most of which are of diffusion in the bulk and were set beside the inner hop's, in 15 cases (C, H, N and O), rev-vdW-DF2 was off by a mean 0.24 eV (18% of their mean size), and by 34% in the changes between them, which missed our mark. The first figure is 17% in RPBE, 19% in BEEF-vdW and 19% in r²SCAN+rVV10."], "members": [{"member": "1.4 on each nm²", "rev-vdW-DF2": 0.7, "RPBE": 0.92, "BEEF-vdW": 0.88, "r²SCAN+rVV10": 0.99}, {"member": "5.5 on each nm²", "note": "The shallow state has a whole plane of the film shifted sideways by 0.3 Å, so its energy may depend on the slab's size.", "rev-vdW-DF2": 0.68, "RPBE": 0.78, "BEEF-vdW": 0.74, "r²SCAN+rVV10": 0.91}, {"member": "9.6 on each nm²", "note": "The layer has rebuilt the face, with one of the film's atoms 1.2 Å off its clean site. The film's sites are counted from that form, and other such forms may be lower. The state on the face isn't the lowest that was found. A structure with a further guest on another site lies 0.83 eV lower, in rev-vdW-DF2 on the structures' mesh, and such structures weren't sought for themselves. The shallow state has a whole plane of the film shifted sideways by 0.5 Å, so its energy may depend on the slab's size. The shallow state isn't the lowest that was found. A structure with a further guest on another site lies 0.46 eV lower, in rev-vdW-DF2 on the structures' mesh, and such structures weren't sought for themselves. The deep state has a whole plane of the film shifted sideways by 0.3 Å, so its energy may depend on the slab's size. The deep state isn't the lowest that was found. A structure with a further guest on another site lies 0.15 eV lower, in rev-vdW-DF2 on the structures' mesh, and such structures weren't sought for themselves. The top before the shallow state has a whole plane of the film shifted sideways by 0.3 Å, so its energy may depend on the slab's size. The top before the shallow state may be too high, as another route couldn't be settled in DFT. Its proposed saddle didn't converge. The top before the shallow state has a minimum on its outer side that lies 0.19 eV under that side's state, so the barrier from there is that much higher. The top before the deep state has a whole plane of the film shifted sideways by 0.3 Å, so its energy may depend on the slab's size. The top before the deep state has a minimum on its inner side that lies 0.18 eV under that side's state, so the barrier from there is that much higher."}]}, {"quantity": "the deep state's energy over that on the face, in eV", "methods_and_checks": ["Plane-wave PAW DFT in VASP 6.6.1, with its usual datasets at 450 eV. rev-vdW-DF2 made the structures, from the proposals of the learned potential PET-MAD. RPBE, BEEF-vdW and r²SCAN+rVV10 are single points on those, with all lengths scaled to each one's own lattice. The face is an ideal one, in a small cell with no other defect, and energies are electronic unless they say otherwise. The shallow zone is the first 2 to 3 Å under the face, and the deep one the next as many. The values are for one atom going under, while any others stay on the face. Our check against measurements, mostly quoted ones, had only lone atoms in pure metals, with no halogen and only two on a lattice site. It added the interstitials' zero-point energies. For the deepest H's energy against the enthalpy of solution in the bulk, in 14 cases (H), rev-vdW-DF2 was off by a mean 0.11 eV (24% of their mean size), and by 21% in the changes between them, which met our mark. The first figure is 42% in RPBE, 52% in BEEF-vdW and 23% in r²SCAN+rVV10. For the face's state against the deepest, beside the enthalpy of segregation, in 15 cases (C, S, Si and H), rev-vdW-DF2 was off by a mean 0.29 eV (23% of their mean size), and by 56% in the changes between them, which missed our mark. The first figure is 25% in RPBE, 25% in BEEF-vdW and 30% in r²SCAN+rVV10. Those on a lattice site were off by 0.70 eV (50%) and 0.75 eV (79%), against measurements that we had marked beforehand as weak. For the barriers against measured ones, most of which are of diffusion in the bulk and were set beside the inner hop's, in 15 cases (C, H, N and O), rev-vdW-DF2 was off by a mean 0.24 eV (18% of their mean size), and by 34% in the changes between them, which missed our mark. The first figure is 17% in RPBE, 19% in BEEF-vdW and 19% in r²SCAN+rVV10."], "members": [{"member": "1.4 on each nm²", "rev-vdW-DF2": 0.32, "RPBE": 0.54, "BEEF-vdW": 0.5, "r²SCAN+rVV10": 0.5}, {"member": "5.5 on each nm²", "note": "The shallow state has a whole plane of the film shifted sideways by 0.3 Å, so its energy may depend on the slab's size.", "rev-vdW-DF2": 0.57, "RPBE": 0.7, "BEEF-vdW": 0.72, "r²SCAN+rVV10": 0.72}, {"member": "9.6 on each nm²", "note": "The layer has rebuilt the face, with one of the film's atoms 1.2 Å off its clean site. The film's sites are counted from that form, and other such forms may be lower. The state on the face isn't the lowest that was found. A structure with a further guest on another site lies 0.83 eV lower, in rev-vdW-DF2 on the structures' mesh, and such structures weren't sought for themselves. The shallow state has a whole plane of the film shifted sideways by 0.5 Å, so its energy may depend on the slab's size. The shallow state isn't the lowest that was found. A structure with a further guest on another site lies 0.46 eV lower, in rev-vdW-DF2 on the structures' mesh, and such structures weren't sought for themselves. The deep state has a whole plane of the film shifted sideways by 0.3 Å, so its energy may depend on the slab's size. The deep state isn't the lowest that was found. A structure with a further guest on another site lies 0.15 eV lower, in rev-vdW-DF2 on the structures' mesh, and such structures weren't sought for themselves. The top before the shallow state has a whole plane of the film shifted sideways by 0.3 Å, so its energy may depend on the slab's size. The top before the shallow state may be too high, as another route couldn't be settled in DFT. Its proposed saddle didn't converge. The top before the shallow state has a minimum on its outer side that lies 0.19 eV under that side's state, so the barrier from there is that much higher. The top before the deep state has a whole plane of the film shifted sideways by 0.3 Å, so its energy may depend on the slab's size. The top before the deep state has a minimum on its inner side that lies 0.18 eV under that side's state, so the barrier from there is that much higher."}]}, {"quantity": "the barrier from the face to the shallow state, in eV", "methods_and_checks": ["Plane-wave PAW DFT in VASP 6.6.1, with its usual datasets at 450 eV. rev-vdW-DF2 made the structures, from the proposals of the learned potential PET-MAD. RPBE, BEEF-vdW and r²SCAN+rVV10 are single points on those, with all lengths scaled to each one's own lattice. The face is an ideal one, in a small cell with no other defect, and energies are electronic unless they say otherwise. The shallow zone is the first 2 to 3 Å under the face, and the deep one the next as many. The values are for one atom going under, while any others stay on the face. Our check against measurements, mostly quoted ones, had only lone atoms in pure metals, with no halogen and only two on a lattice site. It added the interstitials' zero-point energies. For the deepest H's energy against the enthalpy of solution in the bulk, in 14 cases (H), rev-vdW-DF2 was off by a mean 0.11 eV (24% of their mean size), and by 21% in the changes between them, which met our mark. The first figure is 42% in RPBE, 52% in BEEF-vdW and 23% in r²SCAN+rVV10. For the face's state against the deepest, beside the enthalpy of segregation, in 15 cases (C, S, Si and H), rev-vdW-DF2 was off by a mean 0.29 eV (23% of their mean size), and by 56% in the changes between them, which missed our mark. The first figure is 25% in RPBE, 25% in BEEF-vdW and 30% in r²SCAN+rVV10. Those on a lattice site were off by 0.70 eV (50%) and 0.75 eV (79%), against measurements that we had marked beforehand as weak. For the barriers against measured ones, most of which are of diffusion in the bulk and were set beside the inner hop's, in 15 cases (C, H, N and O), rev-vdW-DF2 was off by a mean 0.24 eV (18% of their mean size), and by 34% in the changes between them, which missed our mark. The first figure is 17% in RPBE, 19% in BEEF-vdW and 19% in r²SCAN+rVV10."], "members": [{"member": "1.4 on each nm²", "rev-vdW-DF2": 1.47, "RPBE": 1.64, "BEEF-vdW": 1.58, "r²SCAN+rVV10": 1.72}, {"member": "5.5 on each nm²", "note": "The shallow state has a whole plane of the film shifted sideways by 0.3 Å, so its energy may depend on the slab's size.", "rev-vdW-DF2": 1.67, "RPBE": 1.67, "BEEF-vdW": 1.72, "r²SCAN+rVV10": 1.91}], "agreement": {"margin": 0.05, "all methods": {"on_each_member's_sign": {"agree": 2, "disagree": 0}, "on_each_pair's_order": {"agree": 0, "disagree": 0, "too_close_to_tell": 1}}, "RPBE against rev-vdW-DF2": {"on_each_member's_sign": {"agree": 2, "disagree": 0}, "on_each_pair's_order": {"agree": 0, "disagree": 0, "too_close_to_tell": 1}, "mean_difference": 0.085, "mean_absolute_difference_as_percent_of_the_mean_size": 5.4, "mean_absolute_difference_in_changes_between_members_as_percent_of_their_mean_size": 85.0}, "BEEF-vdW against rev-vdW-DF2": {"on_each_member's_sign": {"agree": 2, "disagree": 0}, "on_each_pair's_order": {"agree": 1, "disagree": 0}, "mean_difference": 0.08, "mean_absolute_difference_as_percent_of_the_mean_size": 5.1, "mean_absolute_difference_in_changes_between_members_as_percent_of_their_mean_size": 30.0}, "r²SCAN+rVV10 against rev-vdW-DF2": {"on_each_member's_sign": {"agree": 2, "disagree": 0}, "on_each_pair's_order": {"agree": 1, "disagree": 0}, "mean_difference": 0.245, "mean_absolute_difference_as_percent_of_the_mean_size": 15.6, "mean_absolute_difference_in_changes_between_members_as_percent_of_their_mean_size": 5.0}}}]}